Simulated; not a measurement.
{"formula": "Cs2BiInBr6", "space_group": "P2_1/c", "property": "Bader charges", "method": {"name": "r²SCAN+rVV10, with Bader's analysis of the density", "program": "our DFT code", "known_error": "In our tests on over 100 crystals, our DFT code's and VASP's mean charges of an element differed by 0.01 e in the median, and by about 0.3 e at most, in perchlorates, where our DFT code's match a calculation with all the electrons."}, "notes": ["A Bader charge is not an oxidation state: in a salt it's usually smaller, and in an alloy it also counts how the atoms share the space.", "Our own script averages the atoms' charges, and gives any maximum of the density on a bond between two like atoms of a non-metal or metalloid to those atoms.", "The values leave out spin–orbit coupling.", "The remaining notes are on the crystal's structure and ground state.", "The ground state's two gaps alone don't show whether spin–orbit coupling has inverted the bands.", "Without spin–orbit coupling, the gap in r²SCAN+rVV10 of a compound of Pb, Bi or Po can be far wider than the real one, as it is in PbTe and Bi₂Te₃.", "With spin–orbit coupling a gap in r²SCAN+rVV10 is usually too narrow, unless the bands are inverted, so it needn't be nearer the real one than the gap without."], "structure": {"cell": {"a": 7.873, "b": 8.494, "c": 14.175, "beta": 124.13}, "sites": [["Cs", "4e", 0.2213, 0.0694, 0.7479], ["Bi", "2a", 0, 0, 0], ["In", "2d", 0.5, 0, 0.5], ["Br", "4e", 0.1547, 0.2124, 0.4699], ["Br", "4e", 0.268, 0.685, 0.4676], ["Br", "4e", 0.301, 0.0045, 0.2412]], "relaxed_in": "r²SCAN+rVV10", "starting_structure": "a calculated one from the Alexandria database"}, "values": {"mean_charges_e": {"Cs": 0.87, "Bi": 1.46, "In": 0.79, "Br": -0.66}, "mean_basin_volumes_Å3": {"Cs": 40.7, "Bi": 22.2, "In": 27.4, "Br": 42.2}}, "ground_state": {"method": "r²SCAN+rVV10", "program": "our DFT code", "energy_above_hull_meV_per_atom": 66, "magnetic_order": "none"}, "notes_on_the_results": {"notes": ["The basins leave out 2% of the cell, where the density is under 0.001 electrons per bohr³."]}, "run_times": {"this_property": ["Our DFT code, r²SCAN+rVV10 single point with Bader charges (20 atoms, 60 k-points): 18 s on 16 vCPUs (AMD EPYC)."]}}